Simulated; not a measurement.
{"formula": "Lu2O3", "space_group": "Ia-3", "property": "point defect", "of": {"defect": "Ce on Lu's site", "site": ["Lu", "8a", 0, 0, 0]}, "method": {"name": "r²SCAN supercell at one k-point, searched from several starting structures in PBEsol, corrected for its size, and set against HSE06's band edges, with the energies of the states that are stable or nearly so from a larger supercell of 160 atoms", "program": "VASP 6.6.1, with our DFT code for the band edges and the permittivity, and pydefect 0.10.1 for the correction", "known_error": "Levels of a 4f shell weren't checked against measurement, but in r²SCAN Eu's lay 1.1 and 2.9 eV nearer the valence band, in two crystals, than an empirical model of spectra puts them; formation energies were 0.5 eV off for Schottky and Frenkel pairs, nearly all in halides, and a like calculation of neutral oxygen vacancies was 0.8 eV off; those tests had no larger supercell."}, "notes": ["Where Ce has a partly filled d or f shell, its levels are less sure, since r²SCAN misplaces such a shell. Spin–orbit coupling is left out, though it is strong in the f shell of Ce.", "The remaining notes are on the crystal's structure and ground state.", "The gap in r²SCAN is typically 20 to 30% too narrow, by our tests."], "caution": "The crystal's structure or ground state is in some doubt; see the notes after the results.", "structure": {"cell": {"a": 10.359}, "sites": [["Lu", "8a", 0, 0, 0], ["Lu", "24d", 0.2831, 0, 0.25], ["O", "48e", 0.0975, 0.1417, 0.6299]], "relaxed_in": "r²SCAN", "starting_structure": "a calculated one from the Materials Project"}, "values": {"host_band_gap_eV": 5.36, "stable_charges": [1, 0, -1], "transition_levels": [{"charges": "+1/0", "above_valence_band_eV": 3.31, "below_conduction_band_eV": 2.05}, {"charges": "0/-1", "above_valence_band_eV": 5.31, "below_conduction_band_eV": 0.04}], "formation_energy_with_fermi_level_at_valence_band_top_eV": {"+1": -3.02, "0": 0.29, "-1": 5.6}, "formation_energy_with_fermi_level_in_mid_gap_eV": -0.34, "growth_for_these_energies": {"favours_the_defect": "most", "chemical_potentials_from_elements_at_0_K_eV": {"Ce": -0.2, "Lu": -0.71}, "in_equilibrium_with": ["solid Ce₂O₃ from the Materials Project"]}, "unpaired_electrons": {"+1": 0, "0": 1, "-1": 2}, "capture_of_a_carrier": {"charge_before": 0, "captures": "hole", "zero_phonon_line_eV": 3.31, "relaxation_energy_eV": 1.0, "mean_phonon_energy_meV": 61, "huang_rhys_factor": 16.4, "classical_barrier_to_nonradiative_capture_eV": 1.32, "emission_peak_if_radiative_eV": 2.3, "emission_width_at_300_K_eV": 0.64}}, "ground_state": {"method": "r²SCAN", "program": "our DFT code", "energy_above_hull_meV_per_atom": 0, "magnetic_order": "none"}, "notes_on_the_results": {"notes": ["Charges from +1 to −1 were calculated, in a supercell of 80 atoms whose images lie 10.4 Å apart. There, at one mean-value k-point, away from Γ, VASP relaxed 24 defect structures with PBEsol, and then, with r²SCAN, the best at each charge that the defect held. A relaxation stops, often at its first step in the second functional, once it is predicted to gain under 4 meV more in the first or 8 meV in the second, and that gain is counted. One that runs out of steps may have up to 50 meV left. The size correction (after Kumagai and Oba) uses a static permittivity of 12.6. Each of two sites of Lu had its own search through the charges. The numbers here are for the site Lu1, on which the defect costs least in r²SCAN, to within 0.05 eV, at a charge of 0.", "Aligned by the mean electrostatic potential, HSE06's valence-band top lies 0.98 eV below r²SCAN's, and its conduction-band bottom 0.27 eV above r²SCAN's, whose gap is 4.10 eV with the supercell's settings. Unless it is said below, a deep level stays put while those edges move, so its depth changes by that edge's shift.", "With r²SCAN, VASP also relaxed the states that are stable or nearly so in a larger supercell, of 160 atoms whose images lie 14.6 Å apart, and corrected them likewise. That changed their energies by +0.02 eV at +1, 0.00 eV at 0 and −0.06 eV at −1. The results include those changes, while the structures, the relaxation that follows a capture and any other state's energy are the first cell's. Counting from the valence-band top, the first cell alone gave (+1/0) at 3.32 eV.", "At a charge of +1, it has 6 O at 2.25 Å, where Lu had 6 O at 2.23 Å. At a charge of 0, with one unpaired electron and 95% of the atoms' spin on one Ce, it has 6 O at 2.36 Å, where Lu had 6 O at 2.23 Å. At a charge of −1, with two unpaired electrons and 75% of the atoms' spin on one Ce, it has 6 O at 2.36 to 2.40 Å, where Lu had 6 O at 2.23 Å.", "At a charge of 0 the defect can capture a hole from the valence-band top, which frees 3.31 eV. The atoms then move, by 1.5 amu^½ Å in mass-weighted distance, and give 1.00 eV to phonons, so the emission peaks at 2.30 eV. Of that relaxation, 0.31 eV is the correction for the cell's size, mostly for the ions' polarisation beyond it. The motion and its forces are only those within the cell. By the forces that set off that motion, the phonons' mean energy is 61 meV, and so the Huang–Rhys factor is 16. That makes the band 0.58 eV wide at half its height in the cold, and 0.64 eV at 300 K. The two states' parabolas cross 1.3 eV up, which is the classical barrier to capture without light. Any error in HSE06's gap passes into these energies. Stiff modes rule the phonons' mean energy, so the Huang–Rhys factor is a lower bound. This isn't the light of a transition within Ce's own d or f shells, which wasn't calculated. In our tests in GaN, this method's emission peaks were 0.15 to 0.9 eV too low.", "The levels on the other site are only for information, and are from r²SCAN's energies in the first supercell, counted from HSE06's valence-band top. On Lu2 it costs 0.05 eV more in mid-gap, and has (+1/0) at 3.40 eV.", "O₂ is taken as no richer than at 1000 K and 1 bar, and all else is at 0 K. With the Fermi level less than 3.02 eV above the valence-band top its energy is below zero, so it would form until it had pushed the Fermi level back.", "The level (0/−1) lies inside r²SCAN's own conduction band, and would leave the gap if it moved with that edge to HSE06's. The level (0/−1) lies so near the conduction-band bottom that the charge −1 may not be stable. Each charge's spin was chosen at a k-point that splits degenerate levels, and in PBEsol unless another came close there, so a higher one may be the true one. Only the nearest neighbours are listed, so longer bonds may be left out. An element's sites are numbered in the order in which the structure lists them. HSE06 often makes so wide a gap too narrow, by a few tenths of an eV or, in the widest, by over 2 eV, so levels may lie further from one edge or both than is given, and one just inside the true gap may be missed. The edges' error also passes into the formation energies of charged states, and of those with a shallow or localised carrier.", "The remaining notes are on the crystal's structure and ground state.", "Only estimates put some other structures of this formula higher, so one may still be lower. They rest partly on a stored DFT result in our DFT code's r²SCAN+rVV10, shifted by a fit to the scale of our DFT code's r²SCAN, and partly on a structure that a learned potential relaxed, and DFT didn't."]}, "run_times": {"this_property": ["Our DFT code, r²SCAN single point (40 atoms, 3×3×3 k-mesh): 17 s on 4 vCPUs (AMD EPYC).", "Our DFT code, HSE06 single point with band energies (40 atoms, 3×3×3 k-mesh, bands at 3 k-points): 3.6 min on 32 vCPUs (AMD EPYC).", "Our DFT code, r²SCAN single point with band energies (40 atoms, 32 k-points, bands at 4 k-points): 18 s on 4 vCPUs (AMD EPYC).", "Our DFT code, r²SCAN DFPT Γ-point phonons, permittivity and Born charges with their ground state (40 atoms, 3×3×3 k-mesh, further k-points of its own for the field's response): 3.4 min on 16 vCPUs (AMD EPYC).", "pydefect, finite-size charge corrections, 28 runs: 2 to 4 s each on 4 vCPUs, summing to 68 s.", "Its runs, timed or not, include those on the perfect crystal, and any on an element, but not those behind its hull of competing phases."]}}